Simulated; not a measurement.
{"material": "V(110) on LaOCl(001) (matlockite structure)", "family": "metal films on oxides and halides", "design": {"metal": "V(110)", "substrate": "LaOCl(001)"}, "interface": "V(110) on LaOCl(001) (matlockite structure)", "metal_structure": "bcc", "model": "A clean film on a clean face, at 0 K. It is strained to a common cell with at least six of its atoms to a layer, and never to a smaller one or a multiple of that, even where the two lattices match, so it usually meets the face at many different sites. The work of adhesion is the work to part them, or twice the metal's surface energy if that is less. The contact angle follows from it by the Young–Dupré equation.", "method": "r²SCAN+rVV10 with PAW at 450 eV, in the DFT code. The learned potential PET-MAD searched for the face's reconstruction and the film's placing, and DFT relaxed the lowest that it found, with the ceramic's lower half held and the film's outer layers rigid. There is no dipole correction. Each material's crystal and surface energy, and an insulator's band edges, were calculated once beforehand, and aren't among this design's timed runs.", "check_against_measurements": {"summary": "The work of adhesion was compared with published wetting, mostly read at second hand (Harding 1970, Ogino 1973, Li 1992, Gladkikh 2015, and others). Nearly all is of liquid drops, whose works were divided by 0.78, the median ratio of the liquids' measured tensions to the calculated surface energies. On 46 pairs, changes were 0.73 J/m² off, against 0.84 for predicting none, but changes of substrate alone were no better than predicting none, and Fe, Co and Ni on silica came out about 1 J/m² too low. So the least change is supported only for a change of metal. A single contact angle, fitted to all pairs, does better, at 0.60. Pairs that reacted in the laboratory were left out, though some are allowed here, such as Ti on MgO. The angle was not scored, and the height and the barrier are unchecked. Three pairs that were found later, on Y₂O₃ and BaTiO₃, were missed by 0.4 to 0.6 J/m², and leave those figures nearly as they are. Only 16 of the listed crystals were compared, so the rest are unchecked, as are films of Sb, Bi and compounds.", "properties": {"work of adhesion": {"bar": "missed, with an error in a change of 0.73 J/m² where at most 0.45 was allowed, and 73% of signs right where 80% were needed", "least_change_taken_as_resolved": "0.8 J/m²"}}, "failed": {"a work of adhesion's change between two substrates": "an error in a change of 0.68 J/m², against a bar of 0.45 and 0.60 for predicting no change"}}, "caution": "Some of these results are doubtful; see the notes after them.", "work_of_adhesion_J_per_m2": 0.94, "work_to_part_J_per_m2": 0.94, "work_to_part_before_sides_relax_J_per_m2": 1.11, "work_to_part_by_PET_MAD_J_per_m2": 0.66, "given_back_as_sides_relax_J_per_m2": {"film": 0.08, "ceramic": 0.09}, "contact_angle_degrees": 133, "metal_surface_energy_J_per_m2": 2.92, "ceramic_surface_energy_mean_of_both_faces_J_per_m2": 0.38, "first_layer_above_highest_ceramic_atom_angstrom": 1.95, "first_layer_to_nearest_ceramic_atom": {"V–Cl": {"least_angstrom": 2.37, "mean_angstrom": 2.63, "film_atoms": 8, "film_atoms_near_the_least": 7, "near_means_within_angstrom": 0.35}, "V–La": {"least_angstrom": 3.74, "mean_angstrom": 3.86, "film_atoms": 8, "film_atoms_near_the_least": 7, "near_means_within_angstrom": 0.35}, "V–O": {"least_angstrom": 4.75, "mean_angstrom": 4.9, "film_atoms": 8, "film_atoms_near_the_least": 7, "near_means_within_angstrom": 0.35}}, "in_the_top_angstrom_of_a_cell_of_the_bare_face": "1 Cl", "area_angstrom2": 50.5, "film_principal_strains": [0.0337, -0.0254], "angle_as_laid_between_film_shortest_in_plane_bond_and_face_shortest_repeat_degrees": 11.3, "k_mesh": [5, 3, 1], "electron_barrier_with_HSE06_edges_eV": 1.36, "ceramic_HSE06_gap_on_its_mesh_eV": 5.64, "barrier_range_over_the_middle_atoms_eV": 0.23, "barrier_definition": "The bulk's HSE06 conduction edge, lined up on the electrostatic potential at the slab's middle atoms, less the slab's r²SCAN+rVV10 Fermi level. The range is the span of those atoms' line-ups. That span is between single sites of a thin, relaxed slab, and isn't the mean's error. In 173 test designs the innermost atoms alone moved the mean by at most about 0.25 eV.", "bulk_HSE06_and_r2SCAN_edges_seconds_on_16_CPUs": 13, "crystals": ["LaOCl is indexed in P4/nmm, with a = 4.102 Å, c = 6.897 Å, as DFT relaxed it. It started from the Crystallography Open Database's entry 2101549, which PET-MAD relaxed first."], "structure_relaxed_by_PET_MAD": {"cell_angstrom": [[4.102, 4.102, 0.0], [-8.203, 4.102, 0.0], [0.0, 0.0, 31.597]], "elements": ["Cl", "Cl", "Cl", "La", "La", "La", "O", "O", "O", "O", "O", "O", "La", "La", "La", "Cl", "Cl", "Cl", "Cl", "Cl", "Cl", "La", "La", "La", "O", "O", "O", "O", "O", "O", "La", "La", "La", "Cl", "Cl", "Cl", "V", "V", "V", "V", "V", "V", "V", "V", "V", "V", "V", "V", "V", "V", "V", "V", "V", "V", "V", "V", "V", "V", "V", "V", "V", "V", "V", "V", "V", "V", "V", "V"], "positions_angstrom": [[-2.052, 4.1, 5.5], [-6.153, 4.1, 5.5], [2.05, 4.1, 5.5], [-4.103, 6.151, 6.896], [-0.002, 2.05, 6.896], [-0.002, 6.151, 6.896], [-4.103, 4.1, 8.108], [4.1, 4.1, 8.108], [-0.002, 4.1, 8.108], [-2.052, 6.151, 8.108], [2.049, 2.05, 8.108], [-2.052, 2.05, 8.108], [-2.052, 4.1, 9.319], [-6.154, 4.1, 9.319], [2.049, 4.1, 9.319], [-4.102, 6.152, 10.651], [-0.0, 2.051, 10.651], [-4.102, 2.051, 10.651], [-2.057, 4.107, 12.532], [-6.169, 4.117, 12.514], [2.032, 4.12, 12.531], [-4.122, 6.174, 13.822], [-0.024, 2.074, 13.81], [-0.016, 6.167, 13.807], [-4.125, 4.099, 15.047], [4.084, 4.148, 15.058], [-0.017, 4.124, 15.12], [-2.046, 6.177, 15.047], [2.007, 2.069, 15.058], [-2.071, 2.068, 15.118], [-2.083, 4.134, 16.247], [-6.176, 4.127, 16.251], [2.041, 4.11, 16.261], [-4.104, 6.163, 17.302], [-0.045, 2.086, 17.864], [-0.094, 6.241, 17.862], [-4.739, 8.779, 19.748], [-2.144, 8.29, 20.037], [-2.634, 10.878, 19.751], [1.015, 5.132, 19.846], [0.456, 7.787, 19.753], [-4.212, 6.248, 19.621], [2.917, 7.333, 19.85], [-1.643, 5.684, 19.749], [-5.733, 7.772, 21.837], [-3.178, 7.258, 21.844], [-3.691, 9.833, 21.829], [-0.095, 4.187, 21.83], [-0.599, 6.742, 21.82], [-1.117, 9.318, 21.845], [1.955, 6.238, 21.831], [1.44, 8.803, 21.825], [-4.714, 8.805, 23.993], [-2.151, 8.292, 23.993], [-2.664, 10.856, 23.993], [0.925, 5.216, 23.993], [0.412, 7.78, 23.993], [-4.202, 6.242, 23.993], [2.976, 7.267, 23.993], [-1.638, 5.729, 23.993], [-5.74, 7.78, 26.097], [-3.176, 7.267, 26.097], [-3.689, 9.83, 26.097], [-0.1, 4.191, 26.097], [-0.613, 6.754, 26.097], [-1.126, 9.318, 26.097], [1.95, 6.241, 26.097], [1.438, 8.805, 26.097]]}, "structure_relaxed_by_DFT": {"cell_angstrom": [[4.102, 4.102, 0.0], [-8.203, 4.102, 0.0], [0.0, 0.0, 31.597]], "elements": ["Cl", "Cl", "Cl", "La", "La", "La", "O", "O", "O", "O", "O", "O", "La", "La", "La", "Cl", "Cl", "Cl", "Cl", "Cl", "Cl", "La", "La", "La", "O", "O", "O", "O", "O", "O", "La", "La", "La", "Cl", "Cl", "Cl", "V", "V", "V", "V", "V", "V", "V", "V", "V", "V", "V", "V", "V", "V", "V", "V", "V", "V", "V", "V", "V", "V", "V", "V", "V", "V", "V", "V", "V", "V", "V", "V"], "positions_angstrom": [[-2.052, 4.1, 5.5], [-6.153, 4.1, 5.5], [2.05, 4.1, 5.5], [-4.103, 6.151, 6.896], [-0.002, 2.05, 6.896], [-0.002, 6.151, 6.896], [-4.103, 4.1, 8.108], [4.1, 4.1, 8.108], [-0.002, 4.1, 8.108], [-2.052, 6.151, 8.108], [2.049, 2.05, 8.108], [-2.052, 2.05, 8.108], [-2.052, 4.1, 9.319], [-6.154, 4.1, 9.319], [2.049, 4.1, 9.319], [-4.102, 6.152, 10.651], [0.0, 2.051, 10.651], [-4.102, 2.051, 10.651], [-2.05, 4.1, 12.506], [-6.161, 4.11, 12.487], [2.038, 4.113, 12.507], [-4.113, 6.163, 13.827], [-0.017, 2.067, 13.824], [-0.006, 6.158, 13.822], [-4.119, 4.089, 15.022], [4.092, 4.139, 15.032], [-0.011, 4.113, 15.107], [-2.039, 6.169, 15.022], [2.013, 2.059, 15.033], [-2.064, 2.06, 15.107], [-2.074, 4.124, 16.263], [-6.166, 4.115, 16.266], [2.05, 4.101, 16.268], [-4.096, 6.148, 17.275], [0.021, 2.024, 17.813], [-0.121, 6.27, 17.799], [-4.745, 8.765, 19.738], [-2.144, 8.29, 20.037], [-2.619, 10.888, 19.737], [0.98, 5.164, 19.768], [0.474, 7.791, 19.727], [-4.215, 6.258, 19.638], [2.951, 7.294, 19.761], [-1.646, 5.669, 19.727], [-5.724, 7.768, 21.813], [-3.182, 7.251, 21.807], [-3.683, 9.828, 21.772], [-0.09, 4.183, 21.771], [-0.6, 6.743, 21.752], [-1.107, 9.326, 21.807], [1.961, 6.234, 21.77], [1.44, 8.805, 21.798], [-4.706, 8.799, 23.86], [-2.142, 8.286, 23.86], [-2.655, 10.849, 23.86], [0.934, 5.21, 23.86], [0.421, 7.773, 23.86], [-4.193, 6.235, 23.86], [2.984, 7.261, 23.86], [-1.63, 5.722, 23.86], [-5.731, 7.773, 25.964], [-3.168, 7.26, 25.964], [-3.68, 9.824, 25.964], [-0.092, 4.184, 25.964], [-0.604, 6.748, 25.964], [-1.117, 9.311, 25.964], [1.959, 6.235, 25.964], [1.446, 8.799, 25.964]]}, "notes_on_the_results": {"warnings": ["The ceramic's top, from which the height is taken, is at its highest Cl, and 0.21 Å above the bare face's. Of the atoms in its outer 1 Å, 2 of 3 Cl have risen by 0.19 to 0.21 Å and 1 of 3 Cl has sunk by 0.33 Å.", "The ceramic itself would cleave for less than the work of adhesion, at 0.76 J/m²."]}, "run_times": ["search of a film's placings with PET-MAD (68 atoms): 53 s on 16 vCPUs (AMD EPYC).", "r²SCAN+rVV10 relaxation of a slab, 5 runs (32 to 68 atoms): 22 to 268 s each on 16 vCPUs (AMD EPYC).", "r²SCAN+rVV10 levels of a slab (68 atoms): 57 s on 16 vCPUs (AMD EPYC)."]}